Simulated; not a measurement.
{"formula": "Hf7ZrO16", "space_group": "I-4m2", "property": "point defect", "of": {"defect": "O vacancy", "site": ["O", "8i", 0.2484, 0, 0.152]}, "method": {"name": "r²SCAN supercell at one k-point, searched from several starting structures in PBEsol, corrected for its size, and set against HSE06's band edges", "program": "VASP 6.6.1, with our DFT code for the band edges and the permittivity, and pydefect 0.10.1 for the correction", "known_error": "Seven anion vacancies' levels were 0.6 eV from measured ones on average; formation energies were 0.5 eV off for Schottky and Frenkel pairs, nearly all in halides, and a like calculation of neutral oxygen vacancies was 0.8 eV off."}, "notes": ["The remaining notes are on the crystal's structure and ground state.", "The gap in r²SCAN is typically 20 to 30% too narrow, by our tests."], "caution": "Some of these results are doubtful; see the notes after them.", "structure": {"cell": {"a": 7.16, "c": 10.412}, "sites": [["Hf", "2a", 0, 0, 0], ["Hf", "4f", 0, 0.5, 0.0005], ["Hf", "8h", 0.2501, 0.7501, 0.25], ["Zr", "2b", 0, 0, 0.5], ["O", "8i", 0.2484, 0, 0.152], ["O", "8i", 0.2504, 0, 0.9021], ["O", "8i", 0.2503, 0, 0.6521], ["O", "8i", 0.2515, 0, 0.4013]], "relaxed_in": "r²SCAN", "starting_structure": "an ordered model of a disordered alloy, made by putting other elements into a structure from the Materials Project or the Crystallography Open Database and relaxing it with the learned potential PET-OMat"}, "values": {"stable_charges": null, "transition_levels": null, "formation_energy_with_fermi_level_at_valence_band_top_eV": null, "formation_energy_with_fermi_level_in_mid_gap_eV": null}, "ground_state": {"method": "r²SCAN", "program": "our DFT code", "energy_above_hull_meV_per_atom": 45, "magnetic_order": "none"}, "notes_on_the_results": {"notes": ["Charges from +2 to −4 were calculated, in a supercell of 96 atoms whose images lie 10.1 Å apart. There, at one mean-value k-point, away from Γ, VASP relaxed 17 defect structures with PBEsol, and then, with r²SCAN, the best at each charge that the defect held. A relaxation stops, often at its first step in the second functional, once it is predicted to gain under 4 meV more in the first or 8 meV in the second, and that gain is counted. One that runs out of steps may have up to 50 meV left. The size correction (after Kumagai and Oba) uses a static permittivity of 17 to 148 by axis. Of three sites it is on the one that is lowest at a charge of +2, by 0.07 and 0.14 eV in PBEsol. Its other charges were started only there, and on another site its levels may differ. Of the four sites that O has, only three were calculated.", "The band edges are HSE06's, by our DFT code, 6.2 eV apart. Aligned by the mean electrostatic potential, HSE06's valence-band top lies 0.68 eV below r²SCAN's, and its conduction-band bottom 0.46 eV above r²SCAN's, whose gap is 5.09 eV with the supercell's settings. These values leave out spin–orbit coupling, which hardly changes the ground state's gap. Unless it is said below, a deep level stays put while those edges move, so its depth changes by that edge's shift.", "The defect's levels aren't settled, since at a charge of −4 the whole cell rearranged. Started from the same rearrangement, the perfect supercell falls by 2.43 eV in PBEsol, so at the search's rough settings the crystal itself isn't stable.", "The study goes on without counting those runs of the defect, so none of the numbers below is settled. That leaves no calculated state at a charge of −4, though one there may be stable. It may lie far lower, so any formation energy below may be far too high, and any charge beyond those that were calculated is a guess. As the Fermi level rises through the gap, the defect's charge goes from +2 to 0, then −2, then −3. (+2/0) lies 4.47 eV above the valence-band top and 1.76 eV below the conduction-band bottom. It takes more than one electron at once, but there the charge +1 lies 0.04 eV higher, so near that a negative U isn't shown. (0/−2) lies 5.01 eV above the valence-band top and 1.21 eV below the conduction-band bottom. It takes more than one electron at once (negative U), and there the charge −1 lies 0.20 eV higher. (−2/−3) lies 5.46 eV above the valence-band top and 0.76 eV below the conduction-band bottom.", "At a charge of +2, its 4 nearest Hf (at first 2.06 to 2.40 Å away) move about 0.2 Å outwards. At a charge of 0, its 4 nearest Hf (at first 2.06 to 2.40 Å away) move about 0.05 Å inwards. At a charge of −2, its 4 nearest Hf (at first 2.06 to 2.40 Å away) move by up to 0.1 Å outwards and 0.3 Å inwards. At a charge of −3, with one unpaired electron and 50% of the atoms' spin on two Hf, its 4 nearest Hf (at first 2.06 to 2.40 Å away) move by up to 0.1 Å outwards and 0.3 Å inwards.", "Formation energy, not settled: −1.64 eV with the Fermi level in mid-gap (−7.86 eV at the valence-band top and −2.12 eV at the conduction-band bottom), under the conditions of growth that favour the defect most, with a chemical potential, counted from the element at 0 K, of −5.42 eV for O, in equilibrium with solid HfO₂ from the Materials Project and solid ZrO (structure by analogy). Under the conditions that favour it least, it costs 4.32 eV more. Where the energy is below zero, the defect would form until it had moved the Fermi level. These energies put the crystal 45 meV per atom above its competing phases of other formulas, so it is taken as level with them, which narrows the chemical potentials' range or fixes them.", "At a charge of 0 the defect can capture a hole from the valence-band top, which frees 4.42 eV. Its luminescence isn't settled, since its levels aren't, so these numbers are only for information. The atoms then move, by 5.1 amu^½ Å in mass-weighted distance, and give 1.25 eV to phonons, so the emission peaks at 3.18 eV. Of that relaxation, 0.39 eV is the correction for the cell's size, mostly for the ions' polarisation beyond it. The motion and its forces are only those within the cell. By the forces that set off that motion, the phonons' mean energy is 47 meV, and so the Huang–Rhys factor is 27. That makes the band 0.57 eV wide at half its height in the cold, and 0.67 eV at 300 K. The two states' parabolas cross 2.0 eV up, which is the classical barrier to capture without light. Any error in HSE06's gap passes into these energies. This capture is at the level (+1/0), 4.42 eV above the valence-band top and 1.80 eV below the conduction-band bottom. That isn't among the levels above, since the state at a charge of +1 misses being stable by 0.04 eV where it comes nearest. In that state, with one unpaired electron and 60% of the atoms' spin on two Hf, its 4 nearest Hf (at first 2.06 to 2.40 Å away) move about 0.1 Å outwards.", "At a charge of −4 at least one starting structure didn't settle, or rearranged the whole cell, and is left out.", "These further numbers aren't settled. A state at a charge of −4 isn't counted, since the whole cell rearranged. If it is counted, then by r²SCAN's own states, at +2, +1, 0, −1, −2, −3 and −4, (0/−4) lies 1.32 eV below the conduction-band bottom. A rearranged cell's energy may include the 2.43 eV that the perfect supercell gains too."]}, "run_times": {"this_property": ["Our DFT code, r²SCAN single point (24 atoms, 75 k-points): 10 s on 4 vCPUs (AMD EPYC 9R05).", "Our DFT code, HSE06 single point with band energies (24 atoms, 3×3×3 k-mesh, bands at 4 k-points): 2.6 min on 16 vCPUs (Intel Xeon).", "Our DFT code, r²SCAN single point with band energies (24 atoms, 75 k-points, bands at 4 k-points): 18 s on 4 vCPUs (AMD EPYC 9R45).", "Our DFT code, r²SCAN DFPT Γ-point phonons, permittivity and Born charges with their ground state (24 atoms, 75 k-points, 75-point k-mesh for the density and further k-points of its own for the field's response): 4.7 min on 4 vCPUs (AMD EPYC 9R45).", "pydefect, finite-size charge corrections, 25 runs: 2 to 5 s each on 4 vCPUs, summing to 72 s.", "Its runs, timed or not, include those on the perfect crystal, and any on an element, but not those behind its hull of competing phases."]}}